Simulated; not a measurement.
{"formula": "LiMn3Cl8", "space_group": "C2/m", "property": "band gap", "method": {"name": "HSE06, without phonons or spin–orbit coupling", "program": "dft", "known_error": "We have no test on such magnets, and in our tests on 44 magnetic insulators of 3d metals HSE06 missed the measured gap by 0.7 eV on average."}, "notes": ["Those differ slightly, which adds to the error of any difference between the runs, and can by itself fail a check.", "The least direct gap is taken within one spin.", "HSE06's band edges were sought on its k-mesh, at points where the ground state's bands lie at or near their edges, and where its own levels pointed to a narrower gap. So a place that symmetry doesn't fix is usually taken from those bands, and is only rough.", "HSE06 can hold up moments and open a false gap in a compound that is really a metal, as many with one d electron or a mixed valence are.", "Coordinates of k are in the reciprocal axes of the conventional cell.", "The remaining notes are on the crystal's structure and ground state.", "r²SCAN+U+rVV10 can choose the wrong magnetic order, or give one to a crystal that really has none."], "caution": "The crystal's structure or ground state is in some doubt; see the notes after the results.", "structure": {"cell": {"a": 12.719, "b": 7.19, "c": 7.03, "beta": 124.9}, "sites": [["Li", "2a", 0, 0, 0], ["Mn", "2b", 0, 0.5, 0], ["Mn", "4e", 0.25, 0.25, 0], ["Cl", "4i", 0.2418, 0, 0.2315], ["Cl", "4i", 0.2482, 0, 0.7472], ["Cl", "8j", 0.0031, 0.2673, 0.7664]], "relaxed_in": "r²SCAN+U+rVV10 (U = 1.7 eV on Mn)", "starting_structure": "a calculated one from the Alexandria database"}, "values": {"band_gap_eV": 0.46, "gap_type": "indirect", "valence_top_at": "Γ", "conduction_bottom_at": "near k = (1, 0.44, −0.5)", "least_direct_gap_eV": 0.78, "least_direct_gap_at": "zone-boundary point k = (1, 0, −0.5)", "sizes_of_the_largest_moments_within_atomic_spheres_μB": {"Mn": 4.45, "Cl": 0.1}}, "ground_state": {"method": "r²SCAN+U+rVV10", "program": "dft", "energy_above_hull_meV_per_atom": 11, "band_gap_eV": 0.0, "magnetic_order": "ferromagnetic", "kind_of_order_is_decided_in_this_method": false}, "notes_on_the_results": {"notes": ["Both edges belong to the majority spin.", "The remaining notes are on the crystal's structure and ground state.", "The magnetic order is undecided, since the lowest states are too close to rank with confidence.", "The ground state's Fermi level lies about 0.4 eV below a gap of about 2.6 eV, with 1 hole between them for every 12 atoms.", "The crystal comes out as a metal with its U, which suits insulators: a U favours moments, and an order of charges or orbitals that would open a gap can be missed."]}, "run_times": {"this_property": ["HSE06 single point with band energies, 2 runs (12 atoms, 60 k-points, bands at 5 k-points, spin-polarised): 66 to 84 s each on 16 vCPUs (AMD EPYC).", "PBEsol+U single point, 2 runs (12 atoms, 2×2×2 k-mesh, spin-polarised): 5 to 6 s each on 4 vCPUs (Intel Xeon 6975P-C).", "PBEsol+U search for the lowest filling of the orbitals (12 atoms, 2×2×2 k-mesh, spin-polarised, light settings): 10 s on 4 vCPUs (AMD EPYC 9R45).", "HSE06 single point with band energies (12 atoms, 60 k-points, bands at 5 k-points, spin-polarised): 5.5 min on 16 vCPUs (AMD EPYC).", "Together these used 2.1 vCPU-hours."]}}